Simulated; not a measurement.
{"formula": "SrCrSeO6", "space_group": "C2", "property": "magnetic ordering temperature, exchange couplings and magnons", "method": {"name": "r²SCAN fit to collinear orders' energies, with a classical Monte Carlo", "program": "The DFT code and UppASD 6.0.2", "known_error": "On insulators in our tests, it came within a quarter of the measured ordering temperature for 8 of 17, and was mostly too high."}, "notes": ["These values belong to the calculated collinear order, which may well not be the real one, and another order would have others.", "The couplings are from the energies of collinear orders, with the relaxed crystal held. 20 runs were made, in cells of up to 36 atoms. The k-meshes have 48 to 108 points.", "The model leaves out anisotropy, which can hold a collinear order against a small gain.", "The Curie–Weiss temperature is much rougher than an ordering temperature, and can have the wrong sign where couplings compete.", "A coupling's neighbours are the number of such pairs that an atom of its first site has, on average.", "With the same couplings, quantum spins S would have mean-field and Curie–Weiss temperatures (S + 1)/S times as large as these classical ones.", "For Cr, Mn, Fe and Ni, r²SCAN's couplings are about 1.2 to 2.2 times too strong (judging by Alaei et al., arXiv:2504.15764). Classical spins order too low, which partly hides that in the temperature.", "The remaining notes are on the crystal's structure and ground state.", "r²SCAN can choose the wrong magnetic order, or give one to a crystal that really has none."], "caution": "Some of these results are doubtful; see the notes after them.", "values": {"neel_temperature_K": null, "mean_field_temperature_K": null, "curie_weiss_temperature_K": -36, "model_keeps_the_order": false, "magnon_bandwidth_meV": null, "mean_spins_with_what_they_induce_μB": {"Cr": 2.0}, "chief_couplings": [{"pair": "Cr–Cr", "distance_Å": 4.91, "neighbours": 4, "spins": "half opposed", "J_meV": -0.71}, {"pair": "Cr–Cr", "distance_Å": 5.02, "neighbours": 2, "spins": "opposed", "J_meV": -3.32}, {"pair": "Cr–Cr", "distance_Å": 5.38, "neighbours": 2, "spins": "opposed", "J_meV": -0.03}, {"pair": "Cr–Cr", "distance_Å": 7.33, "neighbours": 4, "spins": "half opposed", "J_meV": 0.04}]}, "structure": {"cell": {"a": 5.018, "b": 8.44, "c": 5.384, "beta": 91.48}, "sites": [["Sr", "2a", 0, 0, 0], ["Cr", "2b", 0, 0.6734, 0.5], ["Se", "2b", 0, 0.33, 0.5], ["O", "4c", 0.1173, 0.4889, 0.6909], ["O", "4c", 0.1805, 0.1914, 0.6916], ["O", "4c", 0.2051, 0.8041, 0.6961]], "relaxed_in": "r²SCAN", "starting_structure": "a calculated one from the Alexandria database"}, "ground_state": {"method": "r²SCAN", "program": "dft", "energy_above_hull_meV_per_atom": 125, "magnetic_order": "antiferromagnetic"}, "notes_on_the_results": {"notes": ["They are fitted to E = −Σ J e·e over pairs of unit vectors, so a positive J favours parallel spins. There are 7 couplings, out to 7.5 Å, which take in those of longer bonds. Of the couplings, 3 are too small to tell from none, and taken as none. The fit misses the energies by 0.02 meV per spin, where those energies span 8.2 meV per spin.", "All of one atom's couplings add up to: Cr +6.69 meV. In such a sum each counts as positive where it favours this order. In the model, parallel spins lie 8.0 meV per spin above this order, with the structure held.", "Cooled in UppASD, the model ends in a spiral or canted state, 0.13 meV per spin below this order. That gain is 3.9% of the cooled state's energy. In that state the Cr–Cr pairs at 4.91 Å that are parallel in this order have a mean cosine of −0.14, and the Cr–Cr pairs at 4.91 Å that are opposed in this order have a mean cosine of −0.14.", "In a classical Monte Carlo (UppASD) the cooled state orders at 6.9 K, against 27 K in mean field. Since that state isn't the collinear order that was calculated, neither of its temperatures is given as a value.", "The remaining notes are on the crystal's structure and ground state.", "Without a U, the gap in r²SCAN of a compound with moments on an open d shell can be several times too narrow."]}, "run_times": {"this_property": ["r²SCAN single point, 20 runs (spin-polarised): from 12 s (18 atoms, 96 k-points) to 47 s (36 atoms, 48 k-points) on 16 vCPUs (AMD EPYC), summing to 8.3 min.", "UppASD, classical Heisenberg Monte Carlo temperature scan with the model's ground state (2 spins and 12 couplings per cell, supercells of some thousands of spins): 18 s on 16 vCPUs (Intel Xeon).", "Together these used 2.3 vCPU-hours."]}}